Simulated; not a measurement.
{"material": "amorphous SiO₂/largely crystalline HfO₂ with an oxide layer of Pm, at 3.6×10¹⁴ cations/cm²", "family": "thinner and thicker dipole layers between amorphous silica and largely crystalline hafnia", "design": {"dopant": "Pm", "codopant": null, "share": 50, "cations": 4}, "added_cations_1e14_per_cm2": {"Pm": 3.63}, "method": "Learned potentials made this structure. NEP89 quenched the two films, and PET-MAD relaxed them, and then, with every mass set to 25 u, melted the middle of the stack at 5000 K, held it at 3200 K for 4.5 ps, cooled it to 1400 K in 9 ps and then to 100 K, and relaxed it. r²SCAN in our DFT code at 500 eV (PAW, Γ point, dipole correction) then relaxed it for up to 12 steps, towards 0.12 eV/Å. Atoms tagged 0 stayed where the potentials put them, and those tagged 2 moved as one body. The undoped stacks' and crystalline oxides' values were calculated beforehand in our DFT code, with the same PAW files. A threshold shift is the vacuum step of a blank, which is the same stack with a layer of HfO₂, less this stack's. The learned potential is poor for open 4f shells, so it melted La in place of Pm, and only the DFT relaxation tells the two apart. There Pm is trivalent, with its 4f electrons held in the core, so their levels are left out of the gap. The blank's layer has as many cations as this one. What HSE06 adds to the blank is taken from a blank with eight. No cell was tested for whether bonds still join the silica to the hafnia.", "check_against_measurements": "At this dose the method failed its check. With La, Al and Y, mean shifts from the blank were 0.165 V off, where predicting no shift gives 0.166, though the three came out in the measured order. From the stack with no layer, which wasn't the check's zero, they were 0.05 V off. The measured values were interpolated or scaled from other doses, and the other elements and quantities are unchecked at this one. No measured shift was compared for Pm.", "limits": "There is no silicon channel, gate metal or fixed charge, and the layer was put at the interface by hand. The potentials have no explicit long-range electrostatics. PET-MAD's energies favour large dipoles more than r²SCAN's do, so it probably exaggerates differences between layers. The slab's free faces can set its gap. The melt's height is fixed by an assumed volume for each oxide, which the added thickness mostly repeats.", "note": "This is one small glass. Its step scatters from glass to glass by 0.6 to 1.2 V, depending on the layer, so only the mean of many is a prediction. A state's shares are as our DFT code divides it among the atoms, and another division would give other shares.", "caution": "Some of these results are doubtful; see the notes after them.", "zero_of_the_shifts": "The blank only adds HfO₂ to HfO₂, which should shift nothing, yet its vacuum step lies 0.21 ± 0.05 V from that of the stack with no layer, for an unknown cause. So the zero of these shifts is unsure by about that much, and those from the blank were mostly more negative than the measured ones.", "threshold_shift_of_all_cells_V": {"mean": -0.421, "standard_error": 0.082, "cells": 128, "mean_from_the_stack_with_no_layer": -0.207}, "r2SCAN": {"vacuum_step_hafnia_less_silica_eV": -1.079, "slab_gap_eV": 4.401, "highest_filled_state_shares": {"O": 0.95, "Si": 0.02, "Hf": 0.02, "Pm": 0.02}, "lowest_empty_state_shares": {"O": 0.4, "Si": 0.0, "Hf": 0.59, "Pm": 0.0}, "threshold_shift_V": -0.234, "largest_force_left_eV_per_angstrom": 0.1, "dopants": {"Pm": {"effective_coordination_number": 5.82, "oxygen_bond_angstrom": 2.365, "share_of_its_oxygens_on_Si": 0.4, "share_of_its_oxygens_on_Hf": 0.65}}, "Si_O_Si_bridges": 44, "oxygens_on_one_Si": 8, "O_O_bonds": 0}, "structure_from_the_learned_potentials": {"cell_angstrom": [10.5, 10.5, 28.0], "elements": "O Si O Si O O O Si Si Si Si O O O O O O O Si O O O O O O O O Si Si O O O Si Si Si Si O O O O O Si O Si Si O O Si O O O Si Si Si O O Si O O O O O O O O O O Si Si O O Si O O O O Hf O Hf O Hf O O O O O O O Hf O O O O Hf O Hf Hf Hf Hf Hf O O O O O O O O Hf Hf O O O O O O O O Hf Hf O O Hf O Hf O O Hf O Hf O Hf O O Hf O Hf O Hf Hf O Hf O O Pm O O Pm O O O O Pm Pm", "tags": "1110001101110111100011001101110100101100111100011110000000010000010000011221121111111212211212212211222212111121112221121222222221121121221211221111111111", "positions_angstrom": [[10.346, 3.429, 11.264], [3.333, 0.574, 11.822], [6.345, 2.823, 9.673], [8.991, 2.382, 6.538], [5.299, 9.043, 7.437], [9.316, 6.219, 5.452], [8.921, 9.69, 13.312], [9.459, 2.075, 11.552], [4.609, 7.704, 8.02], [4.152, 6.436, 13.818], [7.122, 3.587, 13.117], [0.572, 10.229, 14.661], [9.418, 9.768, 7.799], [10.38, 0.97, 12.345], [7.085, 5.402, 9.968], [2.374, 7.906, 10.591], [1.836, 4.4, 9.856], [3.86, 3.095, 8.325], [1.38, 1.75, 6.897], [6.755, 5.609, 5.444], [4.225, 7.145, 12.304], [4.69, 7.799, 9.657], [10.026, 8.776, 5.451], [5.055, 3.831, 6.185], [5.62, 6.809, 14.433], [8.618, 1.474, 10.27], [8.08, 2.36, 7.892], [3.899, 8.143, 11.06], [0.426, 4.821, 10.582], [0.658, 6.183, 11.486], [10.437, 7.407, 7.649], [8.254, 2.436, 12.621], [5.292, 5.45, 6.118], [2.692, 6.386, 6.469], [2.772, 1.065, 9.597], [8.342, 5.941, 9.078], [3.704, 1.833, 10.749], [9.732, 5.359, 9.647], [0.071, 2.704, 6.81], [8.96, 0.892, 5.833], [4.466, 4.856, 9.851], [0.001, 9.989, 13.143], [3.949, 4.838, 13.737], [0.886, 7.785, 11.154], [9.948, 10.167, 6.301], [8.339, 5.241, 7.637], [8.464, 3.611, 5.619], [7.398, 1.69, 9.171], [8.034, 4.849, 13.537], [0.731, 8.715, 12.472], [6.082, 3.991, 11.929], [4.161, 2.634, 6.803], [5.199, 0.071, 7.952], [8.218, 5.172, 6.018], [0.951, 0.298, 6.298], [2.693, 2.35, 6.131], [10.4, 7.28, 6.019], [2.547, 5.174, 7.562], [3.906, 0.121, 8.93], [10.364, 8.445, 10.062], [8.208, 7.57, 8.918], [5.4, 6.366, 7.485], [3.919, 6.022, 5.434], [6.625, 0.3, 8.659], [1.715, 1.569, 8.46], [2.014, 0.228, 10.803], [4.995, 1.237, 6.826], [9.597, 8.398, 8.649], [3.162, 4.442, 8.89], [3.12, 7.67, 7.363], [1.366, 6.71, 5.617], [5.946, 4.273, 10.323], [3.31, 1.123, 13.301], [1.664, 9.849, 22.561], [1.665, 6.351, 22.566], [2.385, 4.32, 16.358], [3.718, 4.619, 18.33], [1.662, 2.849, 22.562], [6.362, 10.002, 17.081], [3.012, 7.001, 14.87], [3.687, 1.145, 18.344], [2.794, 6.48, 17.882], [2.621, 2.914, 18.543], [10.45, 4.902, 16.991], [5.035, 4.271, 16.823], [4.069, 4.602, 20.552], [7.855, 4.31, 16.736], [9.319, 4.607, 20.551], [2.815, 8.1, 22.137], [5.146, 9.971, 18.921], [8.031, 9.595, 18.197], [9.322, 8.099, 20.552], [0.385, 5.911, 14.577], [2.812, 1.1, 22.134], [6.59, 1.102, 20.748], [1.601, 6.28, 16.071], [0.229, 9.849, 21.032], [5.48, 6.351, 21.036], [3.95, 8.091, 18.466], [9.525, 7.999, 18.414], [9.316, 1.106, 20.549], [1.344, 4.602, 20.747], [9.355, 9.853, 22.5], [9.353, 2.854, 22.502], [8.103, 6.53, 18.31], [9.357, 6.351, 22.508], [5.083, 1.242, 16.858], [10.197, 0.995, 16.865], [1.093, 10.064, 16.708], [9.082, 4.732, 18.478], [6.594, 4.602, 20.746], [0.006, 6.345, 19.03], [10.416, 2.819, 18.747], [7.1, 9.618, 15.294], [4.065, 1.101, 20.552], [6.916, 6.351, 22.565], [4.106, 9.852, 22.51], [2.721, 9.723, 17.98], [6.484, 2.881, 17.405], [8.061, 1.102, 22.134], [0.015, 9.896, 18.837], [4.106, 6.349, 22.505], [8.065, 8.1, 22.136], [1.349, 8.1, 20.746], [2.812, 4.599, 22.136], [6.913, 2.853, 22.563], [6.596, 8.1, 20.748], [5.476, 2.852, 21.036], [6.915, 9.85, 22.562], [9.014, 1.054, 18.496], [2.28, 1.329, 16.595], [5.477, 9.85, 21.037], [7.904, 2.884, 18.848], [0.491, 8.071, 16.841], [0.226, 2.852, 21.033], [8.344, 6.775, 15.446], [8.063, 4.602, 22.135], [1.34, 1.1, 20.745], [0.944, 2.929, 16.944], [0.228, 6.352, 21.036], [5.154, 2.826, 18.939], [9.322, 4.925, 15.137], [4.071, 8.107, 20.555], [4.103, 2.851, 22.504], [8.64, 1.101, 14.811], [6.449, 2.811, 14.383], [4.199, 9.656, 11.64], [3.95, 2.873, 14.705], [5.112, 6.299, 18.899], [5.2, 8.331, 16.96], [10.161, 3.012, 15.25], [7.616, 1.261, 16.925], [6.364, 6.3, 16.649], [7.552, 7.869, 13.731]]}, "structure_after_r2SCAN": {"cell_angstrom": [10.5, 10.5, 28.0], "elements": "O Si O Si O O O Si Si Si Si O O O O O O O Si O O O O O O O O Si Si O O O Si Si Si Si O O O O O Si O Si Si O O Si O O O Si Si Si O O Si O O O O O O O O O O Si Si O O Si O O O O Hf O Hf O Hf O O O O O O O Hf O O O O Hf O Hf Hf Hf Hf Hf O O O O O O O O Hf Hf O O O O O O O O Hf Hf O O Hf O Hf O O Hf O Hf O Hf O O Hf O Hf O Hf Hf O Hf O O Pm O O Pm O O O O Pm Pm", "tags": "1110001101110111100011001101110100101100111100011110000000010000010000011221121111111212211212212211222212111121112221121222222221121121221211221111111111", "positions_angstrom": [[10.274, 3.533, 11.276], [3.29, 0.646, 11.821], [6.269, 2.853, 9.56], [8.991, 2.382, 6.538], [5.299, 9.043, 7.437], [9.316, 6.219, 5.452], [8.7, 9.738, 13.04], [9.337, 2.214, 11.532], [4.609, 7.704, 8.02], [3.923, 6.48, 13.642], [6.905, 3.699, 13.033], [0.213, 10.386, 14.531], [9.418, 9.768, 7.799], [10.226, 1.082, 12.29], [7.085, 5.376, 9.945], [2.31, 8.079, 10.498], [1.829, 4.392, 9.855], [3.86, 3.095, 8.325], [1.38, 1.75, 6.897], [6.755, 5.609, 5.444], [4.113, 7.187, 12.158], [4.68, 7.854, 9.642], [10.026, 8.776, 5.451], [5.055, 3.831, 6.185], [5.36, 6.864, 14.301], [8.529, 1.566, 10.271], [8.08, 2.36, 7.892], [3.832, 8.246, 10.988], [0.437, 4.88, 10.58], [0.72, 6.255, 11.443], [10.437, 7.407, 7.649], [8.094, 2.571, 12.582], [5.292, 5.45, 6.118], [2.692, 6.386, 6.469], [2.772, 1.075, 9.591], [8.342, 5.941, 9.078], [3.701, 1.864, 10.725], [9.749, 5.429, 9.642], [0.071, 2.704, 6.81], [8.96, 0.892, 5.833], [4.454, 4.936, 9.772], [-0.223, 10.056, 13.0], [3.68, 4.905, 13.488], [0.861, 7.867, 11.143], [9.948, 10.167, 6.301], [8.339, 5.241, 7.637], [8.464, 3.611, 5.619], [7.347, 1.718, 9.146], [7.742, 5.039, 13.312], [0.658, 8.82, 12.44], [5.879, 3.964, 11.82], [4.161, 2.634, 6.803], [5.199, 0.071, 7.952], [8.218, 5.172, 6.018], [0.951, 0.298, 6.298], [2.693, 2.35, 6.131], [10.4, 7.28, 6.019], [2.547, 5.174, 7.562], [3.906, 0.121, 8.93], [10.306, 8.492, 10.073], [8.208, 7.57, 8.918], [5.4, 6.366, 7.485], [3.919, 6.022, 5.434], [6.625, 0.3, 8.659], [1.715, 1.569, 8.46], [1.978, 0.296, 10.808], [4.995, 1.237, 6.826], [9.597, 8.398, 8.649], [3.162, 4.442, 8.89], [3.12, 7.67, 7.363], [1.366, 6.71, 5.617], [5.893, 4.288, 10.239], [3.221, 1.216, 13.285], [1.284, 10.127, 22.214], [1.285, 6.629, 22.218], [2.068, 4.535, 16.034], [3.377, 4.872, 17.983], [1.282, 3.126, 22.214], [6.008, 10.289, 16.73], [2.741, 7.122, 14.583], [3.35, 1.434, 18.022], [2.465, 6.743, 17.562], [2.276, 3.192, 18.242], [10.157, 5.165, 16.697], [4.72, 4.571, 16.483], [3.689, 4.879, 20.204], [7.52, 4.63, 16.447], [8.938, 4.885, 20.203], [2.435, 8.378, 21.789], [4.821, 10.26, 18.562], [7.684, 9.859, 17.824], [8.942, 8.377, 20.205], [0.053, 6.18, 14.276], [2.431, 1.377, 21.786], [6.21, 1.38, 20.401], [1.276, 6.509, 15.765], [-0.151, 10.127, 20.684], [5.1, 6.629, 20.688], [3.643, 8.34, 18.115], [9.147, 8.238, 18.061], [8.935, 1.384, 20.202], [0.964, 4.879, 20.4], [8.975, 10.131, 22.152], [8.973, 3.131, 22.154], [7.736, 6.784, 18.04], [8.977, 6.629, 22.16], [4.726, 1.532, 16.498], [9.857, 1.262, 16.562], [0.751, 10.286, 16.539], [8.748, 4.996, 18.154], [6.214, 4.88, 20.398], [-0.353, 6.614, 18.688], [10.056, 3.09, 18.421], [6.735, 9.97, 14.918], [3.685, 1.378, 20.204], [6.536, 6.628, 22.217], [3.726, 10.13, 22.162], [2.413, 9.966, 17.702], [6.171, 3.157, 17.017], [7.68, 1.379, 21.786], [-0.334, 10.156, 18.491], [3.726, 6.626, 22.157], [7.685, 8.378, 21.788], [0.969, 8.378, 20.398], [2.431, 4.876, 21.788], [6.533, 3.131, 22.215], [6.216, 8.377, 20.4], [5.096, 3.13, 20.688], [6.535, 10.127, 22.215], [8.644, 1.334, 18.155], [1.94, 1.581, 16.333], [5.097, 10.128, 20.689], [7.542, 3.142, 18.498], [0.165, 8.3, 16.555], [-0.154, 3.129, 20.685], [8.019, 7.08, 15.255], [7.683, 4.879, 21.788], [0.96, 1.378, 20.397], [0.587, 3.18, 16.621], [-0.152, 6.63, 20.688], [4.814, 3.098, 18.571], [8.986, 5.234, 14.881], [3.691, 8.384, 20.207], [3.723, 3.128, 22.156], [8.451, 1.226, 14.587], [6.209, 2.988, 14.321], [4.166, 9.726, 11.641], [3.703, 3.033, 14.573], [4.781, 6.562, 18.554], [4.934, 8.559, 16.631], [9.758, 3.272, 14.992], [7.289, 1.515, 16.578], [6.05, 6.522, 16.455], [7.121, 8.183, 13.617]]}, "notes_on_the_results": {"known_limit": "Where our DFT code holds a lanthanide's 4f shell in the core, it uses pslibrary's PAW files with an added f projector. That projector was set by agreement with VASP, so a repeat in VASP isn't wholly independent. "}, "run_times": ["melt and quench of 2 cells with the learned potential PET-MAD, 64 runs (154 atoms): 2,827 to 5,290 s each on 4 vCPUs (AMD EPYC).", "r²SCAN relaxation in our DFT code, 128 runs (154 atoms): 116 to 854 s each on 16 vCPUs (AMD EPYC, Intel Xeon).", "HSE06 single point in our DFT code, 4 runs (154 atoms): 492 to 603 s each on 16 vCPUs (AMD EPYC)."]}